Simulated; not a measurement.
{"material": "amorphous Se", "nominal_atomic_percent": {"Se": 100.0}, "how_its_cells_were_made": "A learned potential (a NEP) cooled 6 melts of about 100 atoms (starting temperature 1200 K) at 0.7 K/ps, under 0.3 GPa, and another, PET-MAD, annealed them. VASP, in r²SCAN+rVV10 without spin, then relaxed each glass's atoms and volume at 0 K. The melts were cooled under a load, which was chosen to bring six trial glasses near their measured densities. So fast a quench leaves more disorder than a real glass has, and the composition may really crystallise or unmix.", "cell": "Number 1 of 6. One cell's values scatter about the glass's.", "atoms_in_the_cell": {"Se": 100}, "structure": {"method": "A learned potential's quench, last relaxed in r²SCAN+rVV10 by our DFT code.", "cubic_cell_side_angstrom": 14.636, "positions_angstrom": {"Se": [[13.01, 0.4, 9.41], [2.7, 4.7, 6.23], [14.58, 13.56, 5.24], [7.8, 12.56, 4.08], [13.77, 1.29, 13.4], [11.05, 13.94, 6.46], [4.93, 2.37, 7.78], [4.33, 11.14, 3.75], [13.18, 7.09, 11.73], [2.64, 6.69, 1.99], [12.45, 0.19, 1.55], [12.79, 11.14, 6.2], [13.56, 11.8, 14.43], [9.29, 9.67, 1.77], [3.16, 1.71, 4.27], [7.29, 6.76, 0.61], [1.65, 6.56, 5.49], [8.94, 3.2, 9.56], [3.44, 14.51, 5.71], [0.16, 5.11, 14.2], [9.51, 9.84, 11.28], [9.53, 14.15, 11.61], [10.55, 13.78, 2.54], [11.03, 9.99, 3.35], [1.89, 4.36, 8.49], [7.61, 1.42, 5.41], [0.76, 7.75, 11.38], [4.23, 11.54, 7.23], [7.76, 2.27, 13.42], [12.37, 8.8, 13.12], [2.14, 10.4, 13.52], [9.6, 4.06, 7.44], [3.75, 8.96, 10.76], [3.05, 4.45, 1.9], [3.36, 1.2, 0.5], [3.72, 7.39, 14.51], [5.4, 4.1, 9.24], [8.87, 4.13, 2.72], [11.58, 6.66, 5.15], [9.94, 8.06, 9.8], [4.0, 11.37, 14.54], [8.91, 6.98, 13.57], [12.74, 13.32, 11.06], [5.74, 7.53, 3.64], [12.36, 8.07, 3.37], [13.27, 6.3, 0.98], [13.54, 3.05, 6.87], [1.41, 14.4, 6.92], [9.21, 13.17, 0.72], [1.3, 0.85, 10.47], [7.11, 1.16, 0.86], [9.7, 4.57, 11.24], [3.06, 14.32, 11.61], [10.11, 2.51, 1.61], [14.27, 4.84, 8.2], [5.3, 14.47, 0.28], [10.01, 11.05, 0.02], [12.68, 0.3, 5.1], [3.02, 8.42, 6.37], [4.81, 7.47, 7.41], [14.04, 13.14, 1.69], [0.72, 9.63, 3.64], [4.36, 11.82, 9.55], [6.24, 10.38, 6.74], [0.37, 11.07, 9.48], [11.93, 8.43, 8.62], [7.02, 4.54, 1.3], [0.77, 8.8, 9.26], [2.22, 0.53, 2.42], [5.61, 11.38, 12.76], [8.06, 7.53, 4.16], [11.18, 9.45, 6.6], [11.33, 3.8, 14.61], [10.97, 0.76, 8.31], [12.63, 11.32, 9.91], [5.71, 9.13, 12.21], [9.02, 13.09, 9.61], [0.69, 2.45, 12.03], [0.68, 12.15, 12.93], [4.64, 14.16, 9.93], [2.13, 11.38, 2.95], [3.26, 5.78, 12.96], [13.78, 8.48, 0.36], [5.07, 4.1, 13.05], [0.92, 3.55, 1.07], [7.83, 11.14, 10.28], [11.66, 2.24, 12.92], [7.4, 0.7, 11.79], [13.92, 3.81, 4.67], [7.94, 11.94, 6.33], [6.42, 14.5, 4.11], [0.21, 10.0, 5.92], [4.17, 6.95, 9.69], [11.78, 4.58, 4.07], [7.62, 5.14, 6.77], [4.36, 3.01, 11.18], [8.15, 7.43, 6.5], [7.94, 6.21, 11.59], [5.35, 9.48, 2.41], [6.85, 0.95, 7.58]]}}, "density": {"method": "The volume that VASP's r²SCAN+rVV10 gave after the learned potential's quench.", "known_error": "It was about 4% under the measured density in 32 chalcogenide glasses and films.", "g_per_cm3": 4.18}, "thermal_conductivity": {"method": "Calculated by the harmonic theory of Allen and Feldman, in r²SCAN+rVV10 without spin, by our plane-wave PAW DFT code. That relaxed the cell's atoms again at its volume, to 0.003 eV/Å, and found its force constants by perturbation theory, at 300 eV and Γ. They were interpolated to 4×4×4 wavevectors, with the long-ranged forces of the Born charges. A mode's diffusivity sums its couplings to the others by the heat flux, and we gave that sum's delta function a Gaussian's standard deviation of 0.34 meV, which is four spacings of the lower half of the modes. The modes have Bose–Einstein statistics, and the structure is frozen at every temperature. Anharmonicity, the long free paths of sound waves, any electrons' heat and a film's interfaces are left out.", "known_error": "It usually reads low, and it failed its check on changes. For about 35 chalcogenide glasses and films at room temperature, it gave a median of about 0.75 of the measured value, and 0.6 to 1.15 for eight in ten. Most bulk selenides read about 0.7, as did Ge₂Sb₂Te₅, the best-measured film, while one laboratory's films and two Te-rich glasses mostly read high. It followed the changes among bulk Ge–Ga–Se glasses, but among like tellurides it did worse than assuming none. Other temperatures are unchecked, and many such glasses soften or crystallise below 600 K.", "at_300_k_w_per_m_k": 0.137, "along_x_y_and_z_at_300_k_w_per_m_k": [0.137, 0.14, 0.134], "by_temperature_w_per_m_k": {"100 K": 0.126, "150 K": 0.133, "200 K": 0.135, "250 K": 0.136, "300 K": 0.137, "400 K": 0.138, "500 K": 0.138, "600 K": 0.138}}, "dielectric_response": {"method": "Perturbation theory in r²SCAN+rVV10 by our DFT code, on one shifted k-point, with the ions' part from the harmonic modes at Γ. One soft mode can dominate that part in a cell.", "known_error": "These weren't checked against measurements, and defect levels in a quenched cell's gap can inflate them. In 99 chalcogenide cells the electronic constant was a median 6% above that of a method in VASP, and the static one 9%.", "electronic_dielectric_constant": 7.1, "static_dielectric_constant": 8.12, "mean_born_charges_e": {"Se": 0.0}}, "run_times": ["r²SCAN+rVV10 relaxation, perturbation theory with a field and Allen–Feldman sums in our DFT code (100 atoms): 1,338 s on 16 vCPUs (AMD EPYC)."]}